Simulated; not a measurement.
{"formula": "Fr2MgZn3F12", "space_group": "R-3m", "property": "orbital make-up of the electronic states", "method": {"name": "r²SCAN, with Löwdin's projections of the states", "program": "our DFT code", "known_error": "In our tests on 61 crystals, our DFT code and VASP agreed within 0.05 eV on a centre and 1 point on a share nine times in ten, but another choice of orbitals often changes a share by 10 to 60% of itself, and typically moves a centre by 0.1 eV, or by 0.3 for an early metal's d and 0.7 for a metal's p."}, "notes": ["Our DFT code projects the states on free atoms' orbitals, made orthogonal by Löwdin's method, and our own script averages over energy, so counts and shares are approximate.", "A shell's centre is the mean energy of the middle 80% of its filled states, over all its element's atoms, and its marks are the means around their 10% and 90% points. Its count includes its share of the bonds, so a formally empty shell has one too.", "What a shell has below the lowest energy that is counted, as in the 2s bands of N, O and F, is left out, so its count can be short.", "In our tests against measurement (in arXiv:1505.05245 and arXiv:2007.11150), r²SCAN put the d states of Zn and Cd 1.6 to 3.2 eV too high.", "Energies are from the Fermi level, and states are counted down to −12 eV, or −17 for Zn 3d. A shell may have gaps between its marks, so its centre is a mean and needn't be a level. Weight in a distant band can pull a mark far out, and the centre too.", "Densities of states are of both spins, and are converged to about 5%, except beside narrow peaks and in dips. Those at the Fermi level are averaged over about 0.1 eV, so beside a steep edge they take in its tail.", "The empty d shell of Fr isn't projected on, though those of Ca, Sr and Ba are. So the other atoms' figures take in part of that weight, and can read up to about a fifth higher than they would beside one of those three.", "The rest of the states lies in shells that aren't named, such as most elements' outer s, or in no orbital, as between the atoms. Most metals' empty p shells aren't projected on, so their neighbours' counts and shares take in part of that weight.", "The values leave out spin–orbit coupling.", "The remaining notes are on the crystal's structure and ground state.", "Nearly all the compounds of Fr from which the hull is built are copies of like elements' compounds, so a missing competing phase is likelier than usual.", "Without a U, r²SCAN can turn an insulating oxide or halide with moments into a metal.", "r²SCAN can give a metal moments that are too large, or that the real one lacks, and can choose the wrong order."], "values": {"filled_shells": {"Zn 3d": {"electrons_per_atom": 9.7, "centre_eV": -4.21, "lower_mark_eV": -5.5, "upper_mark_eV": -1.4}, "F 2p": {"electrons_per_atom": 5.7, "centre_eV": -2.18, "lower_mark_eV": -4.8, "upper_mark_eV": -0.9}}, "states_at_the_fermi_level_per_eV_per_atom": 0.27, "mean_states_per_eV_per_atom_in_ranges_from_the_fermi_level": {"−1.5 to 0 eV": 1.07, "−0.3 to 0 eV": 0.24, "0 to 0.3 eV": 0.32, "0 to 1.5 eV": 0.073}, "shares_at_the_fermi_level_percent": {"F 2p": 68, "Zn 3d": 30, "the rest": 2}, "states_at_the_fermi_level_per_eV_per_atom_of_its_element": {"Zn 3d": 0.49, "F 2p": 0.28}}, "structure": {"cell": {"a": 7.369, "c": 17.628}, "sites": [["Fr", "6c", 0, 0, 0.3742], ["Mg", "3a", 0, 0, 0], ["Zn", "9d", 0.5, 0, 0.5], ["F", "18h", 0.1277, 0.8723, 0.1881], ["F", "18h", 0.1299, 0.8701, 0.9387]], "relaxed_in": "r²SCAN", "starting_structure": "a guess, made by putting other elements into another crystal's structure, with its cell estimated from like compounds, by learned potentials and a fit to DFT's volumes"}, "ground_state": {"method": "r²SCAN", "program": "our DFT code", "energy_above_hull_meV_per_atom": 0, "magnetic_order": "ferromagnetic"}, "notes_on_the_results": {"notes": ["Within 1.5 eV of the Fermi level the density of states, per eV and atom and averaged over about 0.1 eV, is highest (2.45) at −1.40 eV. It stays above half of that from −1.83 to −0.98 eV, which reaches beyond those 1.5 eV. Within 1.5 eV of the Fermi level it is lowest (0.000) at the upper end of that range.", "The remaining notes are on the crystal's structure and ground state.", "The ground state's Fermi level lies about 0.5 eV below a gap of about 5.8 eV, with 2 holes between them for every 18 atoms."]}, "run_times": {"this_property": ["Our DFT code, r²SCAN single point with density of states (18 atoms, 6×6×6 k-mesh, 11×11×11 k-mesh for the density of states, spin-polarised): 72 s on 16 vCPUs (Intel Xeon)."]}}